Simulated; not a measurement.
{"formula": "NaTlTcCl6", "space_group": "P-31c", "property": "relaxed structure and formation energy", "method": {"name": "r²SCAN+rVV10", "program": "our DFT code"}, "notes": ["A learned potential took the relaxation's first steps, and DFT finished it. No distortion of lower symmetry was looked for, except any that an order of spins or orbitals brings, so the crystal may be unstable against one.", "The values with spin–orbit coupling rest on a further run, with no atom moved and the spins started along c. All the others leave it out. In our tests on six compounds, our DFT code and VASP differed by 0.01 eV per atom on average in the coupling's effect on the formation energy.", "The hull is built from a list of measured and predicted phases of these elements, in the same method. Most of those were relaxed by a learned potential and then loosely by DFT, which in a few left the potential's cell as it was.", "In our tests the cohesive energies of 22 transition metals missed by 0.4 eV per atom on average, and a compound carries its elements' errors in proportion.", "Without spin–orbit coupling, which lowers free atoms of Tl, Pb, Bi and Po, the cohesive energy is too high.", "The density takes Tc's mass number as 98.", "The formation energy is relative to bcc Na, hcp Tl, hcp Tc and Cl₂ molecules.", "Our list of phases has no other structure of this formula, so none was compared.", "Technetium has no stable isotope, so this crystal is radioactive.", "Its gap is called direct or indirect in the zone of the magnetic cell, which is twice as large as the crystal's primitive cell and folds its bands.", "Without a U, the gap in r²SCAN+rVV10 of a compound with moments on an open d shell can be several times too narrow.", "r²SCAN+rVV10 can choose the wrong magnetic order, or give one to a crystal that really has none."], "structure": {"cell": {"a": 6.816, "c": 12.665}, "sites": [["Na", "2c", "1/3", "2/3", 0.25], ["Tl", "2b", 0, 0, 0], ["Tc", "2d", "2/3", "1/3", 0.25], ["Cl", "12i", 0.0437, 0.393, 0.6412]], "relaxed_in": "r²SCAN+rVV10", "before_relaxation": {"source": "a calculated one from the Alexandria database", "space_group": "P-31c", "cell": {"a": 6.964, "c": 13.179}, "sites": [["Na", "2c", "1/3", "2/3", 0.25], ["Tl", "2b", 0, 0, 0], ["Tc", "2d", "2/3", "1/3", 0.25], ["Cl", "12i", 0.0485, 0.3952, 0.6451]]}}, "values": {"formation_energy_eV_per_atom": -1.344, "energy_above_hull_meV_per_atom": 63, "cohesive_energy_eV_per_atom": 3.34, "band_gap_eV": 1.81, "gap_is_direct": true, "least_direct_gap_eV": 1.81, "density_g_per_cm3": 3.51, "volume_Å3_per_atom": 28.31, "magnetic_order": "antiferromagnetic", "kind_of_order_is_decided_in_this_method": true, "net_moment_μB_per_formula_unit": 0.0, "formation_energy_with_spin_orbit_eV_per_atom": -1.323, "band_gap_with_spin_orbit_eV": 1.77, "dimensions_of_bonding": 3, "is_polar": false, "nearest_neighbours_Å": {"Tc–Cl": 2.37, "Na–Cl": 2.76, "Tl–Cl": 3.11}, "neighbours": {"Na": "6 Cl at 2.76 Å [NaCl₆ octahedron, angles 73 to 97°]", "Tl": "6 Cl at 3.11 Å [TlCl₆ octahedron]", "Tc": "6 Cl at 2.37 Å [TcCl₆ octahedron, angles 87 to 94°]", "Cl": "1 Tc at 2.37 Å, 1 Na at 2.76 Å and 1 Tl at 3.11 Å"}, "shortest_distances_of_other_pairs_Å": {"Na–Tc": 3.94}, "lowest_mixture_of_other_formulas": [{"formula": "Na2TcCl6", "space_group": "P2_1/c", "share_of_atoms": 0.5, "formation_energy_eV_per_atom": -1.577, "structure_is_from": "Alexandria"}, {"formula": "Tl2TcCl6", "space_group": "Fm-3m", "share_of_atoms": 0.5, "formation_energy_eV_per_atom": -1.236, "structure_is_from": "Alexandria"}], "energy_above_that_mixture_meV_per_atom": 63}, "notes_on_the_results": {"notes": ["Through its 6 Cl, Na shares edges with 3 Tc, and corners with 6 Tl. Through its 6 Cl, Tl shares corners with 6 Na and 6 Tc. Through its 6 Cl, Tc shares edges with 3 Na, and corners with 6 Tl."], "on_the_method": {"known_error": "On compounds with a large volume per atom in our tests, it missed measured formation enthalpies by 0.06 eV per atom and volumes by 1.7% on average. Its competing phases and elements may have used any of our builds. Put on one zero, their energies agreed within 0.13 meV per atom in nine of ten, but about one magnetic run in fifty ended in another state."}}, "run_times": {"relaxation_and_ground_state": ["The learned potential PET-MAD, first guess at the structure, which DFT may not use (18 atoms): 13 s on 4 vCPUs (AMD EPYC).", "Our DFT code, r²SCAN+rVV10 single point, 4 runs (18 atoms, 32 k-points): from 18 s (light settings) to 36 s (spin-polarised) on 4 vCPUs (Intel Xeon), summing to 1.9 min.", "Our DFT code, r²SCAN+rVV10 single point, 4 runs (36 atoms, 16 k-points, spin-polarised, light settings): 8 to 29 s each on 16 vCPUs, summing to 83 s.", "Our DFT code, r²SCAN+rVV10 relaxation, 4 runs (spin-polarised): from 13 s (18 atoms, 75 k-points, 2 steps) to 46 s (36 atoms, 54 k-points, 3 steps) on 16 vCPUs (Intel Xeon), summing to 93 s.", "Our DFT code, r²SCAN+rVV10 single point with band energies, 4 runs (36 atoms, spin-polarised): from 43 s (12 k-points, bands at 12 k-points) to 2.1 min (54 k-points, bands at 38 k-points) on 16 vCPUs (Intel Xeon), summing to 6.1 min.", "Our DFT code, r²SCAN+rVV10+SOC single point with band energies (36 atoms, 12 k-points, bands at 12 k-points): 2.9 min on 16 vCPUs (Intel Xeon).", "Together these used 3.3 vCPU-hours."]}}